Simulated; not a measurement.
{"formula": "In4SeS5", "space_group": "Pmmn", "property": "band gap", "method": {"name": "HSE06, without phonons or spin–orbit coupling, but for the values that name the coupling", "program": "dft", "known_error": "In our tests on 150 semiconductors to which it gave 1 to 4 eV, HSE06 missed the measured gap by 0.3 eV on average, and was up to about 1 eV too narrow in ionic ones."}, "values": {"band_gap_eV": 1.27, "gap_type": "direct", "valence_top_at": "Γ", "conduction_bottom_at": "Γ", "least_direct_gap_eV": 1.27, "band_gap_with_spin_orbit_eV": 1.27}, "structure": {"origin_choice": 2, "cell": {"a": 7.76, "b": 10.235, "c": 6.12}, "sites": [["In", "4e", 0.25, 0.5095, 0.0135], ["In", "4f", 0.0015, 0.25, 0.5058], ["Se", "2a", 0.25, 0.25, 0.7854], ["S", "2b", 0.25, 0.75, 0.2382], ["S", "8g", 0.004, 0.5639, 0.7522]], "relaxed_in": "r²SCAN+rVV10", "starting_structure": "a calculated one from the Alexandria database"}, "ground_state": {"method": "r²SCAN+rVV10", "program": "dft", "energy_above_hull_meV_per_atom": 69, "band_gap_eV": 0.8, "magnetic_order": "none"}, "notes_on_the_results": {"notes": ["Spin–orbit coupling doesn't change the gap in r²SCAN on this structure, and so is taken not to change HSE06's."]}, "run_times": {"this_property": ["HSE06 single point with band energies (20 atoms, 54 k-points, bands at 4 k-points): 49 s on 32 vCPUs (AMD EPYC).", "r²SCAN single point, 2 runs (20 atoms): 10 s (24 k-points) and 25 s (72 k-points) on 4 vCPUs (Intel Xeon).", "r²SCAN single point with band energies, 2 runs (20 atoms, 48 k-points): 35 s (bands at 72 k-points) and 35 s (bands at 4 k-points) on 4 vCPUs.", "r²SCAN+SOC single point with band energies (20 atoms, 36 k-points, with a search for the band edges over many further k-points): 30 s on 16 vCPUs (AMD EPYC).", "Together these used 41 vCPU-minutes.", "Of these, the runs added for a study of the band edges with spin–orbit coupling (methods run: r²SCAN, r²SCAN+SOC) used 15 vCPU-minutes.", "A calculation may also rest on runs that weren't added for it."]}}